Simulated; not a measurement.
{"formula": "Cs2LiTlF6", "space_group": "Fm-3m", "property": "orbital make-up of the electronic states", "method": {"name": "r²SCAN, with Löwdin's projections of the states", "program": "our DFT code", "known_error": "In our tests on 61 crystals, our DFT code and VASP agreed within 0.05 eV on a centre and 1 point on a share nine times in ten, but another choice of orbitals often changes a share by 10 to 60% of itself, and typically moves a centre by 0.1 eV, or by 0.3 for an early metal's d and 0.7 for a metal's p."}, "notes": ["Our DFT code projects the states on free atoms' orbitals, made orthogonal by Löwdin's method, and our own script averages over energy, so counts and shares are approximate.", "A shell's centre is the mean energy of the middle 80% of its filled states, over all its element's atoms, and its marks are the means around their 10% and 90% points. Its count includes its share of the bonds, so a formally empty shell has one too.", "What a shell has below the lowest energy that is counted, as in the 2s bands of N, O and F, is left out, so its count can be short.", "Energies are from the valence-band top, and states are counted down to −12 eV, or −17 for Cs 5p and Tl 6s. A shell may have gaps between its marks, so its centre is a mean and needn't be a level. Weight in a distant band can pull a mark far out, and the centre too.", "The shares of the highest filled and the lowest empty state are means over any states that are degenerate with them. Those within 0.3 eV can differ, since a flatter band nearby can outweigh that state.", "The rest of the states lies in shells that aren't named, such as most elements' outer s, or in no orbital, as between the atoms. Most metals' empty p shells aren't projected on, so their neighbours' counts and shares take in part of that weight.", "The empty d shell of Cs isn't projected on, so the other atoms' shares take in part of that weight.", "These states are calculated without spin–orbit coupling, which would split Cs 5p and Tl 6p.", "The remaining notes are on the crystal's structure and ground state.", "The gap of a halide in r²SCAN is typically 25 to 35% too narrow, by our tests."], "values": {"filled_shells": {"Cs 5p": {"electrons_per_atom": 5.9, "centre_eV": -4.05, "lower_mark_eV": -4.4, "upper_mark_eV": -2.1}, "Tl 6s": {"electrons_per_atom": 0.7, "centre_eV": -4.3, "lower_mark_eV": -4.5, "upper_mark_eV": -3.8}, "Tl 6p": {"electrons_per_atom": 0.6, "centre_eV": -2.55, "lower_mark_eV": -4.3, "upper_mark_eV": -1.3}, "F 2p": {"electrons_per_atom": 5.7, "centre_eV": -0.87, "lower_mark_eV": -2.9, "upper_mark_eV": -0.3}}, "shares_within_0.3_eV_of_the_valence_band_top_percent": {"F 2p": 92, "the rest": 8}, "shares_within_0.3_eV_of_the_conduction_band_bottom_percent": {"Tl 6s": 44, "F 2p": 29, "the rest": 27}, "shares_of_the_highest_filled_state_percent": {"F 2p": 91, "the rest": 9}, "shares_of_the_lowest_empty_state_percent": {"Tl 6s": 41, "F 2p": 26, "the rest": 33}}, "structure": {"cell": {"a": 8.766}, "sites": [["Cs", "8c", 0.25, 0.25, 0.25], ["Li", "4a", 0, 0, 0], ["Tl", "4b", 0.5, 0.5, 0.5], ["F", "24e", 0.25, 0, 0]], "relaxed_in": "r²SCAN", "starting_structure": "a calculated one from the Materials Project"}, "ground_state": {"method": "r²SCAN", "program": "our DFT code", "energy_above_hull_meV_per_atom": 19, "magnetic_order": "none"}, "notes_on_the_results": {"notes": ["The highest energy at which Cs 5p holds most of the states is −3.63 eV, and the next band begins 1.15 eV above that."]}, "run_times": {"this_property": ["Our DFT code, r²SCAN single point with density of states (10 atoms, 5×5×5 k-mesh, 11×11×11 k-mesh for the density of states): 7 s on 16 vCPUs (Intel Xeon)."]}}